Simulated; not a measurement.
{"formula": "Ba2HOAt", "space_group": "C2/m", "property": "spin–orbit splittings at the band edges", "method": {"name": "r²SCAN with spin–orbit coupling", "program": "dft", "known_error": "In our tests on 11 semiconductors with no atom heavier than tellurium, r²SCAN's split-off energies were typically 5% under the measured ones (in Carrier and Wei, arXiv:cond-mat/0403409), while its gaps are usually too narrow, and its spin splittings have had only one test against measurement (Sakano et al., arXiv:1205.3005)."}, "notes": ["The bands, and so the gap, were made self-consistent with spin–orbit coupling, with no atom moved.", "The crystal has an inversion, which with time reversal keeps every level twofold, so no band's spins are split.", "Coordinates of k are in the reciprocal axes of the conventional cell.", "The remaining notes are on the crystal's structure and ground state.", "Nearly all the compounds of At from which the hull is built are copies of like elements' compounds, so a missing competing phase is likelier than usual.", "Spin–orbit coupling, left out unless a result names it, is strong in At. In our r²SCAN tests it raised four astatides' formation energies by 0.2 eV per At atom, lowered KAtF₄'s by as much, and narrowed the astatides' gaps by up to 0.9 eV.", "The gap in r²SCAN+rVV10 is typically 20 to 30% too narrow, by our tests.", "With spin–orbit coupling a gap in r²SCAN+rVV10 is usually too narrow, so it needn't be nearer the real one than the gap without."], "values": {"r²SCAN_gap_without_the_coupling_eV": 3.34, "r²SCAN_gap_with_the_coupling_eV": 3.11, "valence_top_at": "zone-boundary point k = (0, 0, 0.5)", "conduction_bottom_at": "Γ", "valence_spin_splitting_meV": 0, "valence_spin_splitting_coefficient_α_eV_Å": 0, "conduction_spin_splitting_meV": 0, "conduction_spin_splitting_coefficient_α_eV_Å": 0}, "structure": {"cell": {"a": 14.202, "b": 4.369, "c": 10.648, "beta": 118.87}, "sites": [["Ba", "4i", 0.0378, 0, 0.3017], ["Ba", "4i", 0.3514, 0, 0.9447], ["O", "4i", 0.4672, 0, 0.8248], ["H", "4i", 0.1511, 0, 0.9292], ["At", "4i", 0.3297, 0, 0.3625]], "relaxed_in": "r²SCAN+rVV10", "starting_structure": "a guess, made by putting other elements into another crystal's structure, with its cell estimated from like compounds, by learned potentials and a fit to DFT's volumes"}, "ground_state": {"method": "r²SCAN+rVV10", "program": "dft", "energy_above_hull_meV_per_atom": 0, "magnetic_order": "none"}, "notes_on_the_results": {"notes": ["Without the coupling, neither edge is a threefold level that lies clear of the other bands, so no split-off energy is given."]}, "run_times": {"this_property": ["r²SCAN single point, 2 runs (10 atoms): 10 s (36 k-points) and 27 s (144 k-points) on 4 vCPUs (Intel Xeon).", "r²SCAN single point with band energies (10 atoms, 36 k-points, bands at 86 k-points): 11 s on 16 vCPUs (Intel Xeon).", "r²SCAN single point with band energies, 2 runs (10 atoms, 36 k-points): 15 s (bands at 30 k-points) and 25 s (bands at 42 k-points) on 4 vCPUs (Intel Xeon).", "r²SCAN+SOC single point with band energies (10 atoms, 36 k-points, with a search for the band edges over many further k-points): 3.1 min on 16 vCPUs (Intel Xeon).", "Together these used 58 vCPU-minutes."]}}